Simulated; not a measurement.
{"formula": "GdNiIn", "space_group": "P-62m", "property": "relaxed structure and formation energy", "method": {"name": "r²SCAN", "program": "dft", "known_error": "On alloys and other crystals with few anions or none in our tests, it missed measured formation enthalpies by 0.05 eV per atom and volumes by 1.5% on average. Its competing phases and elements may have used one too. Put on one zero, their energies agreed within 0.13 meV per atom in nine of ten, but about one magnetic run in fifty ended in another state."}, "notes": ["A learned potential took the relaxation's first steps, and DFT finished it. No distortion of lower symmetry was looked for, except any that an order of spins or orbitals brings, so the crystal may be unstable against one.", "The hull is built from a list of measured and predicted phases of these elements, in the same method. Most of those were relaxed by a learned potential and then loosely by DFT, which in a few left the potential's cell as it was.", "In our tests the cohesive energies of 22 transition metals missed by 0.4 eV per atom on average, and a compound carries its elements' errors in proportion.", "The states at the Fermi level are averaged over about 0.1 eV.", "A label such as Ni1 counts that element's sites, in the structure's order.", "Our list of phases has no other structure of this formula, so none was compared.", "r²SCAN can choose the wrong magnetic order in a metal."], "values": {"formation_energy_eV_per_atom": -0.509, "energy_above_hull_meV_per_atom": 0, "cohesive_energy_eV_per_atom": 4.2, "band_gap_eV": 0.0, "states_at_fermi_level_per_eV_per_atom": 0.61, "unenhanced_sommerfeld_coefficient_mJ_per_K2_per_mol_of_atoms": 1.43, "density_g_per_cm3": 8.98, "volume_Å3_per_atom": 20.4, "magnetic_order": "ferromagnetic", "kind_of_order_is_decided_in_this_method": true, "net_moment_μB_per_formula_unit": 7.47, "dimensions_of_bonding": 3, "is_polar": false, "nearest_neighbours_Å": {"Ni–In": 2.67, "Gd–Ni": 2.95}, "neighbours": {"Gd": "5 Ni (4 at 2.95 and 1 at 3.06 Å) and 6 In (2 at 3.16 and 4 at 3.29 Å)", "Ni1": "6 In at 2.67 Å and 3 Gd at 3.06 Å", "Ni2": "3 In at 2.83 Å and 6 Gd at 2.95 Å", "In": "4 Ni (2 at 2.67 and 2 at 2.83 Å), 6 Gd (2 at 3.16 and 4 at 3.29 Å) and 2 In at 3.21 Å"}, "shortest_distances_of_other_pairs_Å": {"Gd–Gd": 3.85, "Ni–Ni": 3.85}, "lowest_mixture_of_other_formulas": [{"formula": "Gd3Ni2In4", "space_group": "P-6", "share_of_atoms": 0.5, "formation_energy_eV_per_atom": -0.549, "structure_is_by_analogy": true}, {"formula": "Gd2Ni2In", "space_group": "Cmmm", "share_of_atoms": 0.278, "formation_energy_eV_per_atom": -0.482, "structure_is_from": "the Materials Project"}, {"formula": "GdNi2In", "space_group": "Pmma", "share_of_atoms": 0.222, "formation_energy_eV_per_atom": -0.44, "structure_is_by_analogy": true}], "energy_above_that_mixture_meV_per_atom": -3}, "structure": {"cell": {"a": 7.419, "c": 3.851}, "sites": [["Gd", "3f", 0.412, 0, 0], ["Ni", "1a", 0, 0, 0], ["Ni", "2d", "1/3", "2/3", 0.5], ["In", "3g", 0.7498, 0, 0.5]], "relaxed_in": "r²SCAN", "before_relaxation": {"source": "a calculated one from the Open Quantum Materials Database", "space_group": "P-62m", "cell": {"a": 7.467, "c": 3.843}, "sites": [["Gd", "3f", 0.4124, 0, 0], ["Ni", "1a", 0, 0, 0], ["Ni", "2d", "1/3", "2/3", 0.5], ["In", "3g", 0.7479, 0, 0.5]]}}, "notes_on_the_results": {"notes": ["The formation energy is relative to ferromagnetic hcp Gd, ferromagnetic fcc Ni and tetragonal In.", "The relaxed crystal is itself among the listed phases, one built by analogy with a form of TbNiIn."]}, "run_times": {"relaxation_and_ground_state": ["r²SCAN single point, 6 runs (9 atoms, spin-polarised): from 23 s (54 k-points) to 66 s (637 k-points) on 4 vCPUs (AMD EPYC), summing to 4.2 min.", "r²SCAN single point, 11 runs (spin-polarised): from 20 s (18 atoms, 135 k-points, light settings) to 2.4 min (36 atoms, 196 k-points) on 16 vCPUs (AMD EPYC), summing to 10 min.", "r²SCAN relaxation, 5 runs (spin-polarised): from 21 s (9 atoms, 250 k-points, 5 steps) to 4.8 min (36 atoms, 196 k-points, 5 steps) on 16 vCPUs (AMD EPYC), summing to 8.7 min.", "r²SCAN single point with band energies (9 atoms, 784 k-points, bands at 128 k-points, spin-polarised): 42 s on 16 vCPUs (AMD EPYC).", "Together these used 5.6 vCPU-hours."]}}